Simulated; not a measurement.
{"pair": "C–K", "atomic_numbers": [6, 19], "series": ["Short-range repulsion between C and another atom", "Short-range repulsion between K and another atom"], "about": "The energy of two neutral atoms as they're pushed together, over that of the separate atoms in the same method. It sets how an ion scatters and slows in plasma etching, sputtering and implantation. Each value is that of the lowest electronic state found with the nuclei at rest. A real collision can be too fast to stay in that state, and can eject electrons, and in a solid the neighbours change the last few eV.", "method": "All-electron calculations in PySCF, spin-unrestricted, with scalar relativity (spin-free X2C), Gaussian nuclei, density fitting and no spin–orbit coupling. The basis is Dyall's uncontracted all-electron triple-zeta one, to which we added even-tempered diffuse functions, and d and f functions in its gaps. It has no counterpoise correction. Of the functionals, r²SCAN is the main one, and only ωB97M-V has a term for dispersion.", "search": "At each distance r²SCAN searched the spins and the numbers of filled σ, π, δ and φ orbitals, in the like double-zeta basis, with real orbitals and the symmetry C2v. It moved one electron at a time, tried the neighbouring distances' configurations and orbitals, and tried opposite spins on the two atoms. The other methods ranked up to twelve of its configurations within 2 eV of its lowest, in that basis. Its own lowest few and each of theirs were then run in the triple-zeta basis, where each method gives its lowest. They all start from r²SCAN's orbitals, so they can miss a state that it puts higher or lacks, as where Hartree–Fock would part the two spins further, or slide into another of the same symmetry. No solution's stability was tested, so one may be a saddle point, and too high. For each free atom, up to eight within 2 eV were run in every method. A d-block atom was also run from every high-spin filling of its s and d orbitals, and of their hybrids. Under about 100 eV, Hartree–Fock then made a like search of its own for the pair, and gives the lower of its two results. MP2 and CCSD(T) weren't run on that search's states.", "correlated_methods": "CCSD(T) is unrestricted MP2 in the triple-zeta basis, plus the difference between CCSD(T) and MP2 in the double-zeta one, without its highest empty orbitals. For the pair it's the lowest over the configurations that are lowest in r²SCAN, ωB97M-V or MP2. A run with an amplitude over 0.6 has broken down, and isn't counted, for the pair or for an atom. CCSD(T) also needs the same Hartree–Fock determinant in both bases. So under 100 eV it isn't given where a jump in the difference between their MP2 correlation energies suggests otherwise, as at about 0.2% of points. MP2 and CCSD(T) correlate all 25 electrons.", "formulas": "ZBL, Kr–C and Molière aren't calculations of this pair. They're the general screened Coulomb formulas that simulators of sputtering and implantation use, with the last two on Firsov's screening length, as in SDTrimSP's manual (Mutzke et al., report IPP 2019-02).", "numerical_checks": "A sample of 89 pairs was searched again, about twice as widely. Atoms with open d shells are the hardest to search, and there is one such atom in 39 of those pairs, and two in 14. Of the sample's 1845 distances, the second search was over 0.05 eV lower at 5 (at worst by 0.08 eV, for Mg–La at 2.2 Å, or 4% of its energy of 2.11 eV), and the first at 4 (at worst by 0.12 eV, for Br–Zr at 2 Å, or 7.1% of its energy of -1.67 eV). At 24 test geometries of 12 pairs, a much finer grid, exact integrals on the same density, and dropping fewer nearly dependent functions each moved r²SCAN's repulsion by at most 0.004 eV, and at most 0.7%.", "lab_check": "This sort of pair hasn't been checked against measurements, which we have only for pairs of noble gases. Pairs of noble gases missed our check against 26 curves of 14 pairs, which were fitted to the scattering of fast beams between 1954 and 1974, and mostly come from one review (Leonas, Sov. Phys. Usp. 15, 266 (1973)). At the middles of those curves, from 0.4 to 78 eV, r²SCAN's closest approach is off by a mean 5.4% (the mark was 5%, the signed mean is +3.7% and the worst 13%), CCSD(T)'s by 5.4% and the ZBL formula's by 9.7%. In its changes between pairs, of a mean 0.61 Å, r²SCAN is off by 21% (the mark was a third), with the right sign in 219 of the 222 over 0.1 Å.", "free_atoms_in_r²SCAN": {"C": {"spin": 2, "highest_filled_level_eV": -6.57}, "K": {"spin": 1, "highest_filled_level_eV": -2.59}}, "energies_eV": [{"distance_Å": 0.1, "r²SCAN": 8558.4, "LDA": 8549.9, "PBE0": 8557.6, "ωB97M-V": 8559.9, "Hartree–Fock": 8568.2, "MP2": 8559.1, "CCSD(T)": 8560.4, "ZBL": 8244.1, "Kr–C": 8570.5, "Molière": 8179.1}, {"distance_Å": 0.125, "r²SCAN": 6024.1, "LDA": 6015.2, "PBE0": 6023.2, "ωB97M-V": 6025.3, "Hartree–Fock": 6033.6, "MP2": 6024.8, "CCSD(T)": 6026.1, "ZBL": 5753.8, "Kr–C": 6001.3, "Molière": 5738.7}, {"distance_Å": 0.15, "r²SCAN": 4464.1, "LDA": 4454.8, "PBE0": 4463.2, "ωB97M-V": 4465.3, "Hartree–Fock": 4473.7, "MP2": 4465.3, "CCSD(T)": 4466.6, "ZBL": 4214.3, "Kr–C": 4414.9, "Molière": 4227.8}, {"distance_Å": 0.2, "r²SCAN": 2681.7, "LDA": 2673.3, "PBE0": 2681.2, "ωB97M-V": 2683.2, "Hartree–Fock": 2690.9, "MP2": 2683.7, "CCSD(T)": 2684.8, "ZBL": 2481.5, "Kr–C": 2633.3, "Molière": 2530.3}, {"distance_Å": 0.25, "r²SCAN": 1713.4, "LDA": 1706.4, "PBE0": 1713.1, "ωB97M-V": 1714.6, "Hartree–Fock": 1720.8, "MP2": 1714.8, "CCSD(T)": 1715.6, "ZBL": 1583.8, "Kr–C": 1709.6, "Molière": 1655.1}, {"distance_Å": 0.3, "r²SCAN": 1140.9, "LDA": 1134.9, "PBE0": 1140.7, "ωB97M-V": 1141.9, "Hartree–Fock": 1147.0, "MP2": 1141.8, "CCSD(T)": 1142.5, "ZBL": 1066.3, "Kr–C": 1172.8, "Molière": 1151.0}, {"distance_Å": 0.35, "r²SCAN": 790.4, "LDA": 784.9, "PBE0": 790.2, "ωB97M-V": 791.2, "Hartree–Fock": 795.8, "MP2": 791.1, "CCSD(T)": 791.7, "ZBL": 746.4, "Kr–C": 836.3, "Molière": 836.9}, {"distance_Å": 0.4, "r²SCAN": 569.4, "LDA": 564.3, "PBE0": 569.3, "ωB97M-V": 570.2, "Hartree–Fock": 574.6, "MP2": 570.2, "CCSD(T)": 570.7, "ZBL": 538.6, "Kr–C": 613.7, "Molière": 629.3}, {"distance_Å": 0.45, "r²SCAN": 425.5, "LDA": 420.7, "PBE0": 425.4, "ωB97M-V": 426.2, "Hartree–Fock": 430.7, "MP2": 426.4, "CCSD(T)": 426.9, "ZBL": 398.3, "Kr–C": 460.6, "Molière": 485.4}, {"distance_Å": 0.5, "r²SCAN": 327.9, "LDA": 323.5, "PBE0": 327.9, "ωB97M-V": 328.6, "Hartree–Fock": 333.2, "MP2": 328.9, "CCSD(T)": 329.4, "ZBL": 300.6, "Kr–C": 352.1, "Molière": 381.9}, {"distance_Å": 0.6, "r²SCAN": 203.2, "LDA": 199.9, "PBE0": 203.2, "ωB97M-V": 203.7, "Hartree–Fock": 207.8, "MP2": 204.1, "CCSD(T)": 204.5, "ZBL": 179.8, "Kr–C": 214.8, "Molière": 246.9}, {"distance_Å": 0.7, "r²SCAN": 122.8, "LDA": 120.0, "PBE0": 122.7, "ωB97M-V": 123.2, "Hartree–Fock": 126.9, "MP2": 123.6, "CCSD(T)": 123.9, "ZBL": 113.1, "Kr–C": 137.2, "Molière": 166.1}, {"distance_Å": 0.8, "r²SCAN": 72.8, "LDA": 70.38, "PBE0": 72.71, "ωB97M-V": 73.05, "Hartree–Fock": 76.53, "MP2": 73.51, "CCSD(T)": 73.85, "ZBL": 73.86, "Kr–C": 90.77, "Molière": 114.8}, {"distance_Å": 0.9, "r²SCAN": 43.26, "LDA": 41.19, "PBE0": 43.2, "ωB97M-V": 43.49, "Hartree–Fock": 46.79, "MP2": 43.97, "CCSD(T)": 44.29, "ZBL": 49.69, "Kr–C": 61.82, "Molière": 80.79}, {"distance_Å": 1.0, "r²SCAN": 26.15, "LDA": 24.36, "PBE0": 26.12, "ωB97M-V": 26.38, "Hartree–Fock": 29.53, "MP2": 26.86, "CCSD(T)": 27.15, "ZBL": 34.22, "Kr–C": 43.09, "Molière": 57.68}, {"distance_Å": 1.1, "r²SCAN": 16.24, "LDA": 14.67, "PBE0": 16.25, "ωB97M-V": 16.49, "Hartree–Fock": 19.52, "MP2": 16.95, "CCSD(T)": 17.22, "ZBL": 24.02, "Kr–C": 30.61, "Molière": 41.63}, {"distance_Å": 1.2, "r²SCAN": 10.41, "LDA": 9.045, "PBE0": 10.46, "ωB97M-V": 10.71, "Hartree–Fock": 13.63, "MP2": 11.13, "CCSD(T)": 11.38, "ZBL": 17.13, "Kr–C": 22.09, "Molière": 30.31}, {"distance_Å": 1.3, "r²SCAN": 6.883, "LDA": 5.665, "PBE0": 6.968, "ωB97M-V": 7.211, "Hartree–Fock": 10.04, "MP2": 7.605, "CCSD(T)": 7.831, "ZBL": 12.4, "Kr–C": 16.14, "Molière": 22.22}, {"distance_Å": 1.4, "r²SCAN": 4.628, "LDA": 3.527, "PBE0": 4.731, "ωB97M-V": 4.961, "Hartree–Fock": 7.667, "MP2": 5.339, "CCSD(T)": 5.529, "ZBL": 9.083, "Kr–C": 11.92, "Molière": 16.39}, {"distance_Å": 1.5, "r²SCAN": 3.1, "LDA": 2.094, "PBE0": 3.198, "ωB97M-V": 3.395, "Hartree–Fock": 5.936, "MP2": 3.773, "CCSD(T)": 3.911, "ZBL": 6.731, "Kr–C": 8.884, "Molière": 12.16}, {"distance_Å": 1.6, "r²SCAN": 2.013, "LDA": 1.09, "PBE0": 2.09, "ωB97M-V": 2.235, "Hartree–Fock": 4.584, "MP2": 2.621, "CCSD(T)": 2.702, "ZBL": 5.041, "Kr–C": 6.668, "Molière": 9.054}, {"distance_Å": 1.8, "r²SCAN": 0.16, "LDA": -0.515, "PBE0": 0.295, "ωB97M-V": 0.496, "Hartree–Fock": 1.886, "MP2": 0.639, "CCSD(T)": 0.765, "ZBL": 2.91, "Kr–C": 3.822, "Molière": 5.08}, {"distance_Å": 2.0, "r²SCAN": -1.326, "LDA": -1.843, "PBE0": -1.194, "ωB97M-V": -1.076, "Hartree–Fock": 0.01, "MP2": -0.979, "CCSD(T)": -0.862, "ZBL": 1.739, "Kr–C": 2.229, "Molière": 2.886}, {"distance_Å": 2.2, "r²SCAN": -2.078, "LDA": -2.472, "PBE0": -1.933, "ωB97M-V": -1.867, "Hartree–Fock": -0.961, "MP2": -1.778, "CCSD(T)": -1.675, "ZBL": 1.071, "Kr–C": 1.318, "Molière": 1.656}], "closest_approach": {"about": "The turning point of a head-on collision with that energy in the centre-of-mass frame, by interpolating each method's energies.", "values": [{"energy_eV": 1, "distance_Å": {"r²SCAN": 1.704, "LDA": 1.61, "PBE0": 1.716, "ωB97M-V": 1.739, "Hartree–Fock": 1.882, "MP2": 1.76, "CCSD(T)": 1.774, "ZBL": 2.229, "Kr–C": 2.307, "Molière": 2.384}, "formulas'_errors_in_%_of_r²SCAN's_distance": {"ZBL": 30.8, "Kr–C": 35.4, "Molière": 40.0}, "of_the_methods_but_Hartree–Fock": {"spread_in_%_of_r²SCAN's_distance": 9.6, "against_ZBL": "all stop the atoms closer together"}}, {"energy_eV": 3, "distance_Å": {"r²SCAN": 1.508, "LDA": 1.433, "PBE0": 1.516, "ωB97M-V": 1.531, "Hartree–Fock": 1.711, "MP2": 1.566, "CCSD(T)": 1.574, "ZBL": 1.789, "Kr–C": 1.889, "Molière": 1.986}, "formulas'_errors_in_%_of_r²SCAN's_distance": {"ZBL": 18.6, "Kr–C": 25.3, "Molière": 31.7}, "of_the_methods_but_Hartree–Fock": {"spread_in_%_of_r²SCAN's_distance": 9.4, "against_ZBL": "all stop the atoms closer together"}}, {"energy_eV": 10, "distance_Å": {"r²SCAN": 1.21, "LDA": 1.179, "PBE0": 1.211, "ωB97M-V": 1.217, "Hartree–Fock": 1.301, "MP2": 1.227, "CCSD(T)": 1.234, "ZBL": 1.369, "Kr–C": 1.459, "Molière": 1.566}, "formulas'_errors_in_%_of_r²SCAN's_distance": {"ZBL": 13.2, "Kr–C": 20.7, "Molière": 29.5}, "of_the_methods_but_Hartree–Fock": {"spread_in_%_of_r²SCAN's_distance": 4.5, "against_ZBL": "all stop the atoms closer together"}}, {"energy_eV": 30, "distance_Å": {"r²SCAN": 0.972, "LDA": 0.96, "PBE0": 0.972, "ωB97M-V": 0.974, "Hartree–Fock": 0.996, "MP2": 0.977, "CCSD(T)": 0.979, "ZBL": 1.037, "Kr–C": 1.106, "Molière": 1.203}, "formulas'_errors_in_%_of_r²SCAN's_distance": {"ZBL": 6.6, "Kr–C": 13.8, "Molière": 23.8}, "of_the_methods_but_Hartree–Fock": {"spread_in_%_of_r²SCAN's_distance": 2.0, "against_ZBL": "all stop the atoms closer together"}}, {"energy_eV": 100, "distance_Å": {"r²SCAN": 0.74, "LDA": 0.735, "PBE0": 0.739, "ωB97M-V": 0.74, "Hartree–Fock": 0.747, "MP2": 0.741, "CCSD(T)": 0.742, "ZBL": 0.728, "Kr–C": 0.776, "Molière": 0.839}, "formulas'_errors_in_%_of_r²SCAN's_distance": {"ZBL": -1.6, "Kr–C": 4.9, "Molière": 13.4}, "of_the_methods_but_Hartree–Fock": {"spread_in_%_of_r²SCAN's_distance": 1.0, "against_ZBL": "all stop the atoms farther apart"}}, {"energy_eV": 300, "distance_Å": {"r²SCAN": 0.518, "LDA": 0.515, "PBE0": 0.518, "ωB97M-V": 0.518, "Hartree–Fock": 0.522, "MP2": 0.519, "CCSD(T)": 0.519, "ZBL": 0.5, "Kr–C": 0.531, "Molière": 0.554}, "formulas'_errors_in_%_of_r²SCAN's_distance": {"ZBL": -3.4, "Kr–C": 2.6, "Molière": 7.0}, "of_the_methods_but_Hartree–Fock": {"spread_in_%_of_r²SCAN's_distance": 0.7, "against_ZBL": "all stop the atoms farther apart"}}, {"energy_eV": 1000, "distance_Å": {"r²SCAN": 0.3174, "LDA": 0.3166, "PBE0": 0.3173, "ωB97M-V": 0.3175, "Hartree–Fock": 0.3181, "MP2": 0.3175, "CCSD(T)": 0.3176, "ZBL": 0.3086, "Kr–C": 0.323, "Molière": 0.3213}, "formulas'_errors_in_%_of_r²SCAN's_distance": {"ZBL": -2.8, "Kr–C": 1.8, "Molière": 1.2}, "of_the_methods_but_Hartree–Fock": {"spread_in_%_of_r²SCAN's_distance": 0.3, "against_ZBL": "all stop the atoms farther apart"}}, {"energy_eV": 3000, "distance_Å": {"r²SCAN": 0.1883, "LDA": 0.188, "PBE0": 0.1882, "ωB97M-V": 0.1883, "Hartree–Fock": 0.1886, "MP2": 0.1883, "CCSD(T)": 0.1884, "ZBL": 0.181, "Kr–C": 0.1864, "Molière": 0.1822}, "formulas'_errors_in_%_of_r²SCAN's_distance": {"ZBL": -3.9, "Kr–C": -1.0, "Molière": -3.2}, "of_the_methods_but_Hartree–Fock": {"spread_in_%_of_r²SCAN's_distance": 0.2, "against_ZBL": "all stop the atoms farther apart"}}]}, "momentum_transfer_cross_section": {"about": "The classical scattering integral of 1 − cos θ over the impact area, at that energy in the centre-of-mass frame, by our own quadrature. A calculated curve counts only where it's positive, so the pair's attraction is left out. The nuclear stopping is the energy that the moving atom loses to one at rest, integrated over the impact area, and so is that area times half its loss in a head-on collision. It's for the elements' mean masses, and leaves out electronic stopping.", "values": [{"energy_eV": 100, "area_Å²": {"r²SCAN": 2.05, "LDA": 2.02, "PBE0": 2.05, "ωB97M-V": 2.05, "Hartree–Fock": 2.1, "MP2": 2.06, "CCSD(T)": 2.06, "ZBL": 2.11, "Kr–C": 2.4, "Molière": 2.84}, "formulas'_errors_in_%_of_r²SCAN's_area": {"ZBL": 2.7, "Kr–C": 16.9, "Molière": 38.4}, "nuclear_stopping": {"C on K": {"energy_in_the_laboratory_eV": 131, "eV_Å²": {"r²SCAN": 96.3, "ZBL": 98.9}}, "K on C": {"energy_in_the_laboratory_eV": 426, "eV_Å²": {"r²SCAN": 314.0, "ZBL": 322.0}}}}, {"energy_eV": 300, "area_Å²": {"r²SCAN": 1.12, "LDA": 1.11, "PBE0": 1.12, "ωB97M-V": 1.13, "Hartree–Fock": 1.14, "MP2": 1.13, "CCSD(T)": 1.13, "ZBL": 1.04, "Kr–C": 1.18, "Molière": 1.34}, "formulas'_errors_in_%_of_r²SCAN's_area": {"ZBL": -7.3, "Kr–C": 5.0, "Molière": 19.0}, "nuclear_stopping": {"C on K": {"energy_in_the_laboratory_eV": 392, "eV_Å²": {"r²SCAN": 159.0, "ZBL": 147.0}}, "K on C": {"energy_in_the_laboratory_eV": 1277, "eV_Å²": {"r²SCAN": 516.0, "ZBL": 478.0}}}}, {"energy_eV": 1000, "area_Å²": {"r²SCAN": 0.451, "LDA": 0.448, "PBE0": 0.451, "ωB97M-V": 0.452, "Hartree–Fock": 0.454, "MP2": 0.452, "CCSD(T)": 0.452, "ZBL": 0.425, "Kr–C": 0.473, "Molière": 0.49}, "formulas'_errors_in_%_of_r²SCAN's_area": {"ZBL": -5.7, "Kr–C": 4.8, "Molière": 8.5}, "nuclear_stopping": {"C on K": {"energy_in_the_laboratory_eV": 1307, "eV_Å²": {"r²SCAN": 212.0, "ZBL": 200.0}}, "K on C": {"energy_in_the_laboratory_eV": 4255, "eV_Å²": {"r²SCAN": 691.0, "ZBL": 651.0}}}}, {"energy_eV": 3000, "area_Å²": {"r²SCAN": 0.174, "LDA": 0.173, "PBE0": 0.174, "ωB97M-V": 0.174, "Hartree–Fock": 0.175, "MP2": 0.174, "CCSD(T)": 0.174, "ZBL": 0.162, "Kr–C": 0.174, "Molière": 0.17}, "formulas'_errors_in_%_of_r²SCAN's_area": {"ZBL": -7.1, "Kr–C": 0.3, "Molière": -2.2}, "nuclear_stopping": {"C on K": {"energy_in_the_laboratory_eV": 3922, "eV_Å²": {"r²SCAN": 245.0, "ZBL": 228.0}}, "K on C": {"energy_in_the_laboratory_eV": 12766, "eV_Å²": {"r²SCAN": 799.0, "ZBL": 742.0}}}}]}, "electronic_states": {"about": "In r²SCAN. The screening is the energy as a share of the bare nuclei's repulsion. The spin is the excess of electrons with one spin over those with the other, or 2S. Where S² is well over S(S + 1), the determinant mixes several spin states, and its spin needn't be the true ground state's. Other methods' spins are given where their lowest configuration's differs. A dipole is positive if the second atom's end is. The next configuration's energy is over the lowest's, and is given only where one that was run lies within 1 eV. It has to differ in its numbers of σ, π, δ or φ electrons, or of doubly filled orbitals.", "values": [{"distance_Å": 0.1, "screening": 0.521, "electrons": "13 σ, 12 π", "spin": 1, "S²": 0.75, "highest_filled_level_eV": -3.36, "dipole_D": 2.4, "next_configuration_eV": 0.92, "starts_tried": 13}, {"distance_Å": 0.125, "screening": 0.459, "electrons": "13 σ, 12 π", "spin": 1, "S²": 0.75, "highest_filled_level_eV": -3.45, "dipole_D": 2.11, "starts_tried": 9}, {"distance_Å": 0.15, "screening": 0.408, "electrons": "13 σ, 12 π", "spin": 1, "S²": 0.75, "highest_filled_level_eV": -3.59, "dipole_D": 1.8, "starts_tried": 6}, {"distance_Å": 0.2, "screening": 0.327, "electrons": "13 σ, 12 π", "spin": 1, "S²": 0.75, "highest_filled_level_eV": -3.78, "dipole_D": 1.35, "starts_tried": 6}, {"distance_Å": 0.25, "screening": 0.261, "electrons": "13 σ, 12 π", "spin": 1, "S²": 0.75, "highest_filled_level_eV": -3.81, "dipole_D": 1.11, "starts_tried": 6}, {"distance_Å": 0.3, "screening": 0.209, "electrons": "13 σ, 12 π", "spin": 1, "S²": 0.75, "highest_filled_level_eV": -3.77, "dipole_D": 0.9, "starts_tried": 6}, {"distance_Å": 0.35, "screening": 0.169, "electrons": "13 σ, 12 π", "spin": 1, "S²": 0.75, "highest_filled_level_eV": -3.71, "dipole_D": 0.61, "starts_tried": 6}, {"distance_Å": 0.4, "screening": 0.139, "electrons": "13 σ, 12 π", "spin": 1, "S²": 0.75, "highest_filled_level_eV": -3.71, "dipole_D": 0.1, "starts_tried": 6}, {"distance_Å": 0.45, "screening": 0.117, "electrons": "13 σ, 12 π", "spin": 1, "S²": 0.75, "highest_filled_level_eV": -3.89, "dipole_D": -0.74, "starts_tried": 6}, {"distance_Å": 0.5, "screening": 0.0999, "electrons": "13 σ, 12 π", "spin": 1, "S²": 0.75, "highest_filled_level_eV": -4.51, "dipole_D": -1.78, "starts_tried": 6}, {"distance_Å": 0.6, "screening": 0.0743, "electrons": "14 σ, 11 π", "spin": 1, "S²": 0.76, "highest_filled_level_eV": -5.01, "dipole_D": 0.44, "starts_tried": 6}, {"distance_Å": 0.7, "screening": 0.0524, "electrons": "14 σ, 11 π", "spin": 1, "S²": 0.75, "highest_filled_level_eV": -4.01, "dipole_D": 0.84, "starts_tried": 6}, {"distance_Å": 0.8, "screening": 0.0355, "electrons": "14 σ, 11 π", "spin": 1, "S²": 0.75, "highest_filled_level_eV": -3.79, "dipole_D": 1.7, "starts_tried": 7}, {"distance_Å": 0.9, "screening": 0.0237, "electrons": "14 σ, 11 π", "spin": 1, "S²": 0.75, "highest_filled_level_eV": -3.83, "dipole_D": 2.73, "starts_tried": 7}, {"distance_Å": 1.0, "screening": 0.0159, "electrons": "14 σ, 11 π", "spin": 1, "S²": 0.76, "highest_filled_level_eV": -3.88, "dipole_D": 3.72, "starts_tried": 8}, {"distance_Å": 1.1, "screening": 0.0109, "electrons": "14 σ, 11 π", "spin": 1, "S²": 0.76, "highest_filled_level_eV": -3.85, "dipole_D": 4.53, "starts_tried": 8}, {"distance_Å": 1.2, "screening": 0.00761, "electrons": "14 σ, 11 π", "spin": 1, "S²": 0.76, "highest_filled_level_eV": -3.71, "dipole_D": 5.11, "starts_tried": 10}, {"distance_Å": 1.3, "screening": 0.00545, "electrons": "14 σ, 11 π", "spin": 1, "S²": 0.76, "highest_filled_level_eV": -3.51, "dipole_D": 5.47, "starts_tried": 9}, {"distance_Å": 1.4, "screening": 0.00395, "electrons": "14 σ, 11 π", "spin": 1, "S²": 0.76, "highest_filled_level_eV": -3.3, "dipole_D": 5.69, "starts_tried": 10}, {"distance_Å": 1.5, "screening": 0.00283, "electrons": "14 σ, 11 π", "spin": 1, "S²": 0.76, "highest_filled_level_eV": -3.11, "dipole_D": 5.87, "starts_tried": 11}, {"distance_Å": 1.6, "screening": 0.00196, "electrons": "14 σ, 11 π", "spin": 1, "S²": 0.76, "highest_filled_level_eV": -2.96, "dipole_D": 6.03, "next_configuration_eV": 0.6, "starts_tried": 11}, {"distance_Å": 1.8, "screening": 0.000176, "electrons": "15 σ, 10 π", "spin": 3, "S²": 3.76, "highest_filled_level_eV": -2.93, "dipole_D": 5.44, "next_configuration_eV": 0.48, "starts_tried": 13}, {"distance_Å": 2.0, "screening": -0.00162, "electrons": "15 σ, 10 π", "spin": 3, "S²": 3.76, "highest_filled_level_eV": -3.22, "dipole_D": 6.7, "starts_tried": 13}, {"distance_Å": 2.2, "screening": -0.00279, "electrons": "15 σ, 10 π", "spin": 3, "S²": 3.75, "highest_filled_level_eV": -3.37, "dipole_D": 7.67, "starts_tried": 14}]}, "convergence_with_the_basis": [{"distance_Å": 0.2, "r²SCAN_eV": {"double_zeta": 2688.7, "triple_zeta": 2681.7, "quadruple_zeta": 2680.8}, "triple_over_quadruple_in_%": 0.0}, {"distance_Å": 0.5, "r²SCAN_eV": {"double_zeta": 333.0, "triple_zeta": 327.9, "quadruple_zeta": 327.7}, "triple_over_quadruple_in_%": 0.1}, {"distance_Å": 1.0, "r²SCAN_eV": {"double_zeta": 27.27, "triple_zeta": 26.15, "quadruple_zeta": 26.06}, "triple_over_quadruple_in_%": 0.4}, {"distance_Å": 1.5, "r²SCAN_eV": {"double_zeta": 3.299, "triple_zeta": 3.1, "quadruple_zeta": 3.074}, "triple_over_quadruple_in_%": 0.9}], "against_VASP": {"about": "How close VASP's PAW files can come. These are other runs than those above: r²SCAN without spin and with Fermi smearing of 0.3 eV, for the pair and its atoms, so that both codes treat spin and occupations alike. The values are free energies. VASP had its PBE-made files, a cubic box of 11 Å and the stated cutoff. Its error is against PySCF with all electrons, and includes those of its frozen cores, its overlapping spheres, its cutoff and its box, and that of PySCF's basis. The box's reached 3.5% in tests with Cs, at 3 eV. VASP's error is given as a percentage only where the all-electron repulsion is over 3 eV. A null is a run that didn't converge or finish, as VASP's may not where its spheres overlap far.", "values": [{"distance_Å": 0.6, "all_electrons_eV": 202.3, "VASP_eV": {"C and K_pv at 400 eV": 188.1, "C and K_sv at 400 eV": 185.6, "C_h_GW and K_sv_GW at 900 eV": 213.2}, "error_in_%": {"C and K_pv at 400 eV": -7.0, "C and K_sv at 400 eV": -8.3, "C_h_GW and K_sv_GW at 900 eV": 5.4}}, {"distance_Å": 0.7, "all_electrons_eV": 121.9, "VASP_eV": {"C and K_pv at 400 eV": 120.1, "C and K_sv at 400 eV": 112.2, "C_h_GW and K_sv_GW at 900 eV": 130.3}, "error_in_%": {"C and K_pv at 400 eV": -1.4, "C and K_sv at 400 eV": -7.9, "C_h_GW and K_sv_GW at 900 eV": 6.9}}, {"distance_Å": 0.8, "all_electrons_eV": 71.8, "VASP_eV": {"C and K_pv at 400 eV": 76.89, "C and K_sv at 400 eV": 70.35, "C_h_GW and K_sv_GW at 900 eV": 77.39}, "error_in_%": {"C and K_pv at 400 eV": 7.1, "C and K_sv at 400 eV": -2.0, "C_h_GW and K_sv_GW at 900 eV": 7.8}}, {"distance_Å": 0.9, "all_electrons_eV": 42.26, "VASP_eV": {"C and K_pv at 400 eV": 49.28, "C and K_sv at 400 eV": 44.09, "C_h_GW and K_sv_GW at 900 eV": 45.15}, "error_in_%": {"C and K_pv at 400 eV": 16.6, "C and K_sv at 400 eV": 4.3, "C_h_GW and K_sv_GW at 900 eV": 6.9}}, {"distance_Å": 1.0, "all_electrons_eV": 25.15, "VASP_eV": {"C and K_pv at 400 eV": 31.73, "C and K_sv at 400 eV": 27.26, "C_h_GW and K_sv_GW at 900 eV": 26.4}, "error_in_%": {"C and K_pv at 400 eV": 26.1, "C and K_sv at 400 eV": 8.4, "C_h_GW and K_sv_GW at 900 eV": 4.9}}, {"distance_Å": 1.1, "all_electrons_eV": 15.27, "VASP_eV": {"C and K_pv at 400 eV": 20.63, "C and K_sv at 400 eV": 16.84, "C_h_GW and K_sv_GW at 900 eV": 15.75}, "error_in_%": {"C and K_pv at 400 eV": 35.1, "C and K_sv at 400 eV": 10.3, "C_h_GW and K_sv_GW at 900 eV": 3.2}}, {"distance_Å": 1.2, "all_electrons_eV": 9.469, "VASP_eV": {"C and K_pv at 400 eV": 13.6, "C and K_sv at 400 eV": 10.53, "C_h_GW and K_sv_GW at 900 eV": 9.674}, "error_in_%": {"C and K_pv at 400 eV": 43.6, "C and K_sv at 400 eV": 11.2, "C_h_GW and K_sv_GW at 900 eV": 2.2}}, {"distance_Å": 1.3, "all_electrons_eV": 5.955, "VASP_eV": {"C and K_pv at 400 eV": 9.053, "C and K_sv at 400 eV": 6.658, "C_h_GW and K_sv_GW at 900 eV": 6.067}, "error_in_%": {"C and K_pv at 400 eV": 52.0, "C and K_sv at 400 eV": 11.8, "C_h_GW and K_sv_GW at 900 eV": 1.9}}, {"distance_Å": 1.4, "all_electrons_eV": 3.713, "VASP_eV": {"C and K_pv at 400 eV": 6.0, "C and K_sv at 400 eV": 4.184, "C_h_GW and K_sv_GW at 900 eV": 3.782}, "error_in_%": {"C and K_pv at 400 eV": 61.6, "C and K_sv at 400 eV": 12.7, "C_h_GW and K_sv_GW at 900 eV": 1.9}}, {"distance_Å": 1.5, "all_electrons_eV": 2.194, "VASP_eV": {"C and K_pv at 400 eV": 3.856, "C and K_sv at 400 eV": 2.52, "C_h_GW and K_sv_GW at 900 eV": 2.241}}, {"distance_Å": 1.6, "all_electrons_eV": 1.112, "VASP_eV": {"C and K_pv at 400 eV": 2.299, "C and K_sv at 400 eV": 1.347, "C_h_GW and K_sv_GW at 900 eV": 1.149}}, {"distance_Å": 1.8, "all_electrons_eV": -0.269, "VASP_eV": {"C and K_pv at 400 eV": 0.326, "C and K_sv at 400 eV": -0.134, "C_h_GW and K_sv_GW at 900 eV": -0.234}}]}, "run_times": ["a free atom's levels in PySCF, in r²SCAN and then Hartree–Fock, to choose its frozen core, 2 runs (1 atoms): 2 to 3 s each on 16 vCPUs (AMD EPYC).", "all-electron runs of a free atom in PySCF: a search of its configurations in r²SCAN, and then LDA, PBE0, ωB97M-V, Hartree–Fock, MP2 and CCSD(T), 2 runs (1 atoms): 6 to 16 s each on 16 vCPUs (AMD EPYC).", "all-electron runs of the pair at each distance in PySCF: a search of its configurations in r²SCAN, and then LDA, PBE0, ωB97M-V, Hartree–Fock, MP2 and CCSD(T) (2 atoms): 807 s on 16 vCPUs (AMD EPYC).", "a search of the pair's configurations, in all-electron Hartree–Fock in PySCF (2 atoms): 88 s on 16 vCPUs (AMD EPYC).", "all-electron r²SCAN single points without spin in PySCF, of the pair and its atoms (2 atoms): 26 s on 16 vCPUs (AMD EPYC)."]}